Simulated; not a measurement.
{"formula": "Rb6OBr4", "space_group": "R-3c", "property": "Seebeck coefficient against doping and temperature", "of": {"carriers": "holes"}, "method": {"name": "Boltzmann equation at a constant relaxation time, on r²SCAN's bands with spin–orbit coupling and without rVV10", "program": "The DFT code and BoltzTraP2 26.3.1", "known_error": "In our only tests with gaps over 1 eV in r²SCAN, on three oxides and TiCoSb, whose gaps reach 2.2 eV, it fell short of all 14 measured coefficients, typically by a third. Our checks add no k-points between the lines that a note describes, so a value can occasionally be off by several times what they show, above all where many bands cross near an edge, as in a supercell."}, "notes": ["Each mass is that of one parabolic band with as many holes and the same conductivity or Seebeck coefficient.", "The values without an axis are for grains of all orientations side by side.", "While one sign of carrier conducts, the coefficient depends on how the relaxation time changes with energy, and not on its length. The second set of values has scattering in proportion to the density of states, which in doped crystals missed measurements by more, nearly always falling short, and sometimes had the wrong sign.", "Doping only moves the Fermi level in the static crystal's bands, which is crude at 10²¹ per cm³. Phonon drag and polarons are left out, and whether the crystal can be so doped or so heated isn't calculated.", "The remaining notes are on the crystal's structure and ground state.", "The gap in r²SCAN+rVV10 is typically 20 to 30% too narrow, by our tests."], "caution": "Some of these results are doubtful; see the notes after them.", "structure": {"cell": {"a": 12.864, "c": 16.465}, "sites": [["Rb", "36f", 0.0253, 0.1823, 0.4041], ["O", "6b", 0, 0, 0], ["Br", "6a", 0, 0, 0.25], ["Br", "18e", 0.3711, 0, 0.25]], "relaxed_in": "r²SCAN+rVV10", "starting_structure": "a measured one from the Crystallography Open Database"}, "values": {"net_doping_per_cm3": [1e+18, 1e+19, 1e+20, 1e+21], "seebeck_coefficient_microvolt_per_K": {"300 K": [788, 589, 391, 192], "600 K": [815, 617, 418, 215], "900 K": [821, 623, 425, 221]}, "seebeck_coefficient_with_scattering_by_density_of_states_microvolt_per_K": {"300 K": [741, 543, 344, 147], "600 K": [794, 596, 397, 196], "900 K": [698, 610, 412, 210]}, "seebeck_coefficient_by_axis_microvolt_per_K": {"a": {"300 K": [800, 601, 403, 205], "600 K": [822, 624, 425, 222], "900 K": [825, 628, 429, 226]}, "c": {"300 K": [781, 583, 384, 184], "600 K": [811, 613, 414, 211], "900 K": [819, 621, 422, 218]}}, "conductivity_over_relaxation_time_1e18_per_ohm_m_s": {"300 K": [0.0004, 0.004, 0.04, 0.35], "600 K": [0.00018, 0.0018, 0.018, 0.16], "900 K": [0.00011, 0.0011, 0.011, 0.1]}, "conductivity_over_relaxation_time_by_axis_1e18_per_ohm_m_s": {"a": {"300 K": [0.00021, 0.0021, 0.021, 0.19], "600 K": [0.0001, 0.001, 0.01, 0.093], "900 K": [6.6e-05, 0.00066, 0.0066, 0.061]}, "c": {"300 K": [0.00079, 0.0079, 0.077, 0.66], "600 K": [0.00033, 0.0033, 0.033, 0.3], "900 K": [0.00021, 0.0021, 0.021, 0.19]}}, "fermi_level_below_the_valence_band_top_eV": {"300 K": [-0.2, -0.14, -0.08, -0.02], "600 K": [-0.45, -0.33, -0.21, -0.09], "900 K": [-0.7, -0.52, -0.34, -0.15]}, "conductivity_mass_in_electron_masses": {"300 K": [70, 70, 71, 81], "600 K": [160, 160, 160, 180], "900 K": [250, 250, 250, 270]}, "seebeck_mass_in_electron_masses": {"300 K": [9.8, 9.8, 9.7, 8.9], "600 K": [6.0, 6.0, 6.0, 5.5], "900 K": [4.2, 4.2, 4.2, 3.8]}, "highest_power_factor_over_relaxation_time_1e10_W_per_m_K2_s": {"300 K": 1.3, "600 K": 0.75, "900 K": 0.51}, "doping_at_that_power_factor_per_cm3": {"300 K": 9e+20, "600 K": 1e+21, "900 K": 1e+21}, "seebeck_coefficient_at_that_power_factor_microvolt_per_K": {"300 K": 198, "600 K": 215, "900 K": 221}, "gap_of_these_bands_eV": 2.08}, "ground_state": {"method": "r²SCAN+rVV10", "program": "dft", "energy_above_hull_meV_per_atom": 0, "magnetic_order": "none"}, "notes_on_the_results": {"notes": ["The holes are so heavy that they may hop rather than move in bands, which the calculation assumes.", "The bands have a gap of 2.08 eV, against a gap of 2.08 eV without spin–orbit coupling. Without spin–orbit coupling the ground state has a narrower gap, of 1.98 eV, but these bands' own was kept.", "Within 0.3 eV of their top, the valence bands have maxima at Γ (one valley), at Γ (one valley, shared by 4 bands, 0.03 eV lower) and at the zone-boundary point k = (0.5, 0, 0.5) (one valley, 0.06 eV lower). Here k is in the reciprocal axes of the conventional cell. Valleys with a barrier of under 15 meV between them count as one. Where two bands cross, the interpolation can make the crossing look like a valley.", "The sums count the calculated bands' states within 1.2 eV of the band edges, with BoltzTraP2's limit on the Fermi function's argument (fd._FD_XMAX) set to 60. For the second set, our script finds the mean squared velocity at each energy in bins of 0.005 meV, on up to eight randomly shifted k-meshes.", "BoltzTraP2 interpolated the bands from 223 k-points that symmetry leaves distinct, and misses further points near the edges by about 1 meV. The crystal's lattice planes lie up to 9.2 Å apart, so each k-point near a band edge was put on a line of 12 across the zone, at right angles to those planes. As a check, the sums were repeated with lines of half as many, with other random shifts. That changes the given tables of Seebeck coefficients and conductivities by 2% or less, with a coefficient's size taken as at least 86 μV/K and at most 500.", "At 900 K and light doping, the undoped crystal's own electrons and holes shrink the second set's values. Those values then hang on the gap.", "The highest power factor is sought among the dopings of 10¹⁷ to 10²¹ per cm³ that give the coefficient the carriers' own sign, and leave the Fermi level within 0.5 eV of the gap. At 600 and 900 K it is still rising at one of those limits."]}, "run_times": {"this_property": ["r²SCAN single point, 2 runs (22 atoms): 16 s (3×3×3 k-mesh) and 22 s (54 k-points) on 4 vCPUs (AMD EPYC).", "r²SCAN single point with band energies (22 atoms, 3×3×3 k-mesh, bands at 24 k-points): 13 s on 16 vCPUs (AMD EPYC).", "r²SCAN single point with band energies (22 atoms, 3×3×3 k-mesh, bands at 3 k-points): 19 s on 4 vCPUs (AMD EPYC).", "r²SCAN+SOC single point with band energies, 3 runs (22 atoms, 3×3×3 k-mesh): from 18 s (bands at 12 k-points) to 65 s (bands at 22 k-points) on 16 vCPUs, summing to 2.0 min.", "r²SCAN+SOC single point with band energies (22 atoms, 3×3×3 k-mesh, bands at 173 k-points): 4.0 min on 16 vCPUs (Intel Xeon).", "BoltzTraP2, band interpolation and Boltzmann transport, 2 runs (22 atoms, 8 bands): 5 s (150 irreducible k-points) and 7 s (223 irreducible k-points) on 4 vCPUs (AMD EPYC).", "BoltzTraP2, band interpolation and search for valleys (22 atoms, 8 bands, 56 irreducible k-points): 2 s on 4 vCPUs (AMD EPYC).", "Together these used 1.7 vCPU-hours."]}}